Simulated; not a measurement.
{"formula": "AlAsO4", "space_group": "P3_121", "property": "point defect", "of": {"defect": "As on Al's site"}, "method": {"name": "DD-RSH-CAM supercell at one k-point, with the atoms held where r²SCAN left them after a search in PBEsol, and corrected for its size", "program": "VASP 6.6.1, with our DFT code for the band gap and the permittivities, and pydefect 0.10.1 for the correction", "known_error": "This sort of defect wasn't checked systematically, but donors' levels deeper than 0.1 eV were 0.4 eV from measured ones on average, and anion vacancies' 0.2 eV."}, "notes": ["Charges from +2 to 0 were calculated, in a supercell of 72 atoms whose images lie 10.1 Å apart. There, at one k-point, VASP relaxed nine defect structures with PBEsol, and then, with r²SCAN, the best at each charge that the defect held. A relaxation stops, often at its first step in the second functional, once it is predicted to gain under 4 meV more in the first or 8 meV in the second, and that gain is counted. One that runs out of steps may have up to 50 meV left. The size correction (after Kumagai and Oba) uses a static permittivity of 4.9 to 5.0 by axis.", "Only the nearest neighbours are listed, so longer bonds may be left out.", "In our tests on nine oxides of Zn, Cd or main-group metals, DD-RSH-CAM's gap was always wider than the measured one, by 0.7 eV on average. So this gap may be too wide, and levels may lie nearer one edge or both than is given.", "The remaining notes are on the crystal's structure and ground state.", "The gap in r²SCAN is typically 20 to 30% too narrow, by our tests."], "caution": "Some of these results are doubtful; see the notes after them.", "structure": {"cell": {"a": 5.035, "c": 11.265}, "sites": [["Al", "3a", 0.4576, 0, "1/3"], ["As", "3b", 0.4557, 0, "5/6"], ["O", "6c", 0.1087, 0.7019, 0.2809], ["O", "6c", 0.1178, 0.7138, 0.7866]], "relaxed_in": "r²SCAN", "starting_structure": "a measured one from the Crystallography Open Database"}, "values": {"host_band_gap_eV": 9.28, "stable_charges": [2, 0], "further_charges_may_be_stable": true, "transition_levels": [{"charges": "+2/0", "above_valence_band_eV": 4.63, "below_conduction_band_eV": 4.65}]}, "ground_state": {"method": "r²SCAN", "program": "our DFT code", "energy_above_hull_meV_per_atom": 0, "magnetic_order": "none"}, "notes_on_the_results": {"notes": ["VASP then ran DD-RSH-CAM on three of the defect's structures and on the perfect cell, with the atoms held. Those are the states that were stable in r²SCAN or might become so, and the hybrid hasn't tested any other charge. The valence-band top is the perfect cell's highest level, moved by r²SCAN's step from its k-point to the true top, and the gap of 9.3 eV is DD-RSH-CAM's by our DFT code. DD-RSH-CAM's share of exact exchange falls from 100% at short range to 39% at long range, which is the inverse of the crystal's electronic permittivity, and is half way between at 0.4 Å.", "As the Fermi level rises through the gap, the defect's charge goes from +2 to 0. (+2/0) lies 4.63 eV above the valence-band top and 4.65 eV below the conduction-band bottom. It takes more than one electron at once (negative U), and there the charge +1 lies 0.18 eV higher. No negative state was found to be stable in the gap.", "Counting from the valence-band top, the study from r²SCAN's energies, in HSE06's gap of 6.3 eV, has (+2/0) at 2.53 eV. That puts (+2/0) 3.75 eV below HSE06's conduction-band bottom.", "At a charge of +2, it has 4 O at 1.70 Å, where Al had 4 O at 1.75 Å. At a charge of 0, it has 4 O at 1.85 to 2.00 Å, where Al had 4 O at 1.75 Å, and lies 0.5 Å off the site, and 2 O atoms have moved 0.7 Å off their sites.", "At a charge of +2, DD-RSH-CAM leaves a force of 1.6 eV/Å, net of any in the perfect cell, on an atom, so that state might gain up to some tenths of an eV by relaxing.", "No run was made at a negative charge, since the search stops where PBEsol shows no level of the defect's own for more electrons, so such a state isn't ruled out."]}, "run_times": {"this_property": ["Our DFT code, r²SCAN DFPT permittivity and Born charges with their ground state (18 atoms, 50 k-points, 72-point k-mesh for the field's response in a reduced basis): 1.9 min on 16 vCPUs (AMD EPYC).", "Our DFT code, RPA@r²SCAN dielectric matrix at one q-point with its ground state (18 atoms, 4 k-points, 1,032 empty bands, 150 eV screening cutoff): 24 s on 16 vCPUs (AMD EPYC).", "Our DFT code, DD-RSH-CAM single point (18 atoms, 36 k-points): 32 s on 16 vCPUs (Intel Xeon).", "Our DFT code, DD-RSH-CAM's screened stand-in single point with band energies (18 atoms, 36 k-points, bands at 1 k-point): 43 s on 16 vCPUs (AMD EPYC).", "Our DFT code, r²SCAN single point (18 atoms, 50 k-points): 6 s on 4 vCPUs (Intel Xeon).", "Our DFT code, HSE06 single point with band energies (18 atoms, 36 k-points, bands at 1 k-point): 31 s on 16 vCPUs (Intel Xeon).", "Our DFT code, r²SCAN single point with band energies (18 atoms, 72 k-points, bands at 4 k-points): 9 s on 4 vCPUs (Intel Xeon).", "Our DFT code, r²SCAN DFPT Γ-point phonons, permittivity and Born charges with their ground state (18 atoms, 50 k-points, 72-point k-mesh for the field's response in a reduced basis): 7.9 min on 16 vCPUs (Intel Xeon).", "pydefect, finite-size charge corrections, 8 runs: 2 to 4 s each on 4 vCPUs, summing to 23 s.", "Its runs, timed or not, include those on the perfect crystal, and the semilocal search for the defect's structures."]}}